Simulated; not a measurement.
{"formula": "TlCuZrSe2S", "space_group": "Cmcm", "property": "refractive index and optical absorption", "method": {"name": "r²SCAN by independent particles, moved to HSE06's gap, without excitons, local fields, phonons or spin–orbit coupling", "program": "dft", "known_error": "In our tests on 54 crystals with direct gaps over 1.2 eV, it missed the refractive index measured below the gap by 3% on average, while Abbe numbers were about a quarter too high, and absorption near the edge was often only half the measured."}, "notes": ["If p, d or f levels of Tl form a band edge, spin–orbit coupling mixes them, which can brighten a weak or forbidden transition, though not one that parity forbids, and can shrink the spread between polarisations.", "The onsets share the error of HSE06's gap. In our tests on nine compounds of Cu with an early transition metal, HSE06 was usually too wide, by 0.3 eV on average, and in two such oxides of Ag it was within 0.25.", "The remaining notes are on the crystal's structure and ground state.", "r²SCAN puts Cu's and Ag's filled d levels too high, so such a compound's gap is typically 0.6 to 1.1 eV too narrow, and can close."], "caution": "Some of these results are doubtful; see the notes after them.", "structure": {"cell": {"a": 3.831, "b": 14.535, "c": 9.926}, "sites": [["Tl", "4c", 0, 0.2625, 0.25], ["Cu", "4c", 0, 0.5342, 0.25], ["Zr", "4a", 0, 0, 0], ["Se", "8f", 0, 0.372, 0.5496], ["S", "4c", 0, 0.9439, 0.25]], "relaxed_in": "r²SCAN", "starting_structure": "a calculated one from the Open Quantum Materials Database"}, "values": {"refractive_index_at_long_wavelengths": 3.18, "electronic_permittivity": 10.1, "refractive_index_at_589_nm": 3.61, "refractive_index_at_589_nm_by_polarisation": {"along a": 3.42, "along b": 3.23, "along c": 4.13}, "birefringence_at_long_wavelengths": 0.289, "birefringence_at_589_nm": 0.895, "abbe_number": null, "onset_of_direct_absorption_at_1_per_μm_eV": 1.39, "onset_above_band_gap_eV": 0.16, "onset_of_direct_absorption_at_10_per_μm_eV": 2.31, "direct_absorption_at_589_nm_per_μm": 8.1, "efficiency_of_an_ideal_solar_cell_0.5_μm_thick_by_direct_absorption_percent": 28.9}, "ground_state": {"method": "r²SCAN", "program": "dft", "energy_above_hull_meV_per_atom": 0, "magnetic_order": "none"}, "notes_on_the_results": {"notes": ["Every transition is moved up by 0.56 eV, which makes the least direct gap 1.23 eV, as in HSE06. That is also its band gap.", "The transition across r²SCAN's least direct gap, at Γ, is forbidden or nearly so: its Kane energy 2|p|²/m is under 0.01 eV. The first transition at that point whose mean Kane energy is 1 eV or more lies 0.22 eV higher.", "Some polarisation reaches 1 per μm at 1.36 eV, and at 1.63 eV all of them do, a spread of 0.26 eV. By axis, it is first reached at 1.36 eV along a, 1.63 eV along b and 1.52 eV along c.", "Up to 8 eV, the mean ε₂, smoothed by 0.1 eV, has peaks of 16 at 3.1 eV and 11 at 5.0 eV.", "Light of 589 nm lies above the direct gap, so the index there is the real part of a complex one, which we haven't tested and which can change fast with the wavelength. The mean index rises by 0.4602 from 656 to 486 nm, for an Abbe number of 5.7, which doesn't count, since the crystal absorbs at or near those wavelengths.", "Sunlight (AM1.5G) offers 38.5 mA/cm² above the band gap of 1.23 eV, of which a film 500 nm thick on a mirror, with no reflection at its front, absorbs 33.7. With only the radiative loss of a perfect absorber with that gap, a film's efficiency would be 28.9%."]}, "run_times": {"this_property": ["HSE06 single point with band energies (12 atoms, 81 k-points, bands at 6 k-points): 20 s on 16 vCPUs (AMD EPYC).", "r²SCAN single point with independent-particle optics (12 atoms, 120 k-points, 60-point k-mesh for the optics, 144 bands, k·p interpolation between the k-points): 99 s on 4 vCPUs (Intel Xeon).", "r²SCAN single point with independent-particle optics (12 atoms, 120 k-points, 1 k-point for the optics, 28 empty bands): 40 s on 4 vCPUs (Intel Xeon).", "Together these used 15 vCPU-minutes."]}}